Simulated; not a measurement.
{"formula": "SrFe2As2", "space_group": "I4/mmm", "property": "electric field gradients and quadrupole couplings", "method": {"name": "r²SCAN", "program": "dft", "known_error": "In our tests on 74 crystals, none a known magnet or with a U, 83 quadrupole couplings lay typically 10% from the measured ones, but small ones can be far off, and in four salts with nearly degenerate d orbitals Fe's Mössbauer splittings were mostly 1.6 to 3 times too large."}, "notes": ["The gradients are for atoms at rest. Vzz is the tensor's principal value of largest size. A coupling is the size of eQVzz/h, for the isotope's tabulated quadrupole moment Q (Stone, IAEA, INDC(NDS)-0833, 2021).", "The gradients are those of the magnetic state, whose order, uneven filling of the orbitals or slight distortion can give a site a gradient or an asymmetry that the structure's symmetry forbids. Where it makes a site's atoms differ, the largest is given. An NQR line leaves out the hyperfine field of that order, which would split it.", "The remaining notes are on the crystal's structure and ground state.", "In square sheets of Fe in tetrahedra, r²SCAN gives moments that are too large, and often a gap. Real crystals with such sheets are mostly metals, with smaller moments or, as in FeSe and LiFeAs, no magnetic order.", "r²SCAN can give a metal moments that are too large, or that the real one lacks, and can choose the wrong order."], "caution": "Some of these results are doubtful; see the notes after them.", "structure": {"cell": {"a": 3.972, "c": 12.664}, "sites": [["Sr", "2a", 0, 0, 0], ["Fe", "4d", 0, 0.5, 0.25], ["As", "4e", 0, 0, 0.3611]], "relaxed_in": "r²SCAN", "starting_structure": "a measured one from the Crystallography Open Database"}, "values": {"sites": {"Sr": {"Vzz_1e21_V_per_m2": -1.57, "asymmetry": 0.86, "isotope": "87Sr", "quadrupole_coupling_size_MHz": 11.6, "highest_NQR_line_MHz": 1.81}, "Fe": {"Vzz_1e21_V_per_m2": -2.76, "asymmetry": 0.89}, "As": {"Vzz_1e21_V_per_m2": 0.92, "asymmetry": 0.4, "Vzz_axis": "at right angles to c", "isotope": "75As", "quadrupole_coupling_size_MHz": 6.95, "highest_NQR_line_MHz": 3.56}}}, "ground_state": {"method": "r²SCAN", "program": "dft", "energy_above_hull_meV_per_atom": 0, "magnetic_order": "antiferromagnetic"}, "notes_on_the_results": {"notes": ["By Löwdin's projections, As's p orbital along the axis of Vzz holds 1.37 electrons, and the two across it 1.36 each on average. These counts move charge from anions to cations, so they compare only between sites with like neighbours, and to about 0.03 electron. So small an imbalance says little about the gradient.", "At Sr and Fe, a coarser mesh of k-points may change the gradient by up to a quarter, or by 0.04 × 10²¹ V/m² where it is small.", "Where the asymmetry is near 1, Vzz's sign and axis say little.", "The remaining notes are on the crystal's structure and ground state.", "In its magnetic order, a distortion strains the crystal by up to 2.1%, which is averaged out in the structure that is given."]}, "run_times": {"this_property": ["r²SCAN single point with electric field gradients, 2 runs (10 atoms, spin-polarised): 40 s (900 k-points) and 1.8 min (2,048 k-points) on 16 vCPUs (AMD EPYC).", "r²SCAN single point (10 atoms, 512 k-points, spin-polarised): 28 s on 16 vCPUs (AMD EPYC).", "Together these used 46 vCPU-minutes."]}}